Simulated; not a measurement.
{"formula": "NiMnS4", "space_group": "Imma", "property": "orbital make-up of the electronic states", "method": {"name": "r²SCAN, with Löwdin's projections of the states", "program": "our DFT code", "known_error": "In our tests on 61 crystals, our DFT code and VASP agreed within 0.05 eV on a centre and 1 point on a share nine times in ten, but another choice of orbitals often changes a share by 10 to 60% of itself, and typically moves a centre by 0.1 eV, or by 0.3 for an early metal's d and 0.7 for a metal's p."}, "notes": ["Our DFT code projects the states on free atoms' orbitals, made orthogonal by Löwdin's method, and our own script averages over energy, so counts and shares are approximate.", "A shell's centre is the mean energy of the middle 80% of its filled states, over all its element's atoms, and its marks are the means around their 10% and 90% points. Its count includes its share of the bonds, so a formally empty shell has one too.", "Energies are from the Fermi level, and states are counted down to −12 eV, or −17 for S 3p. A shell may have gaps between its marks, so its centre is a mean and needn't be a level. Weight in a distant band can pull a mark far out, and the centre too.", "Densities of states are of both spins, and are converged to about 5%, except beside narrow peaks and in dips. Those at the Fermi level are averaged over about 0.1 eV, so beside a steep edge they take in its tail.", "The rest of the states lies in shells that aren't named, such as most elements' outer s, or in no orbital, as between the atoms. Most metals' empty p shells aren't projected on, so their neighbours' counts and shares take in part of that weight.", "The remaining notes are on the crystal's structure and ground state.", "r²SCAN can give a metal moments that are too large, or that the real one lacks, and can choose the wrong order."], "caution": "The crystal's structure or ground state is in some doubt; see the notes after the results.", "values": {"filled_shells": {"Ni 3d": {"electrons_per_atom": 8.4, "centre_eV": -3.19, "lower_mark_eV": -4.9, "upper_mark_eV": -1.7}, "Mn 3d": {"electrons_per_atom": 5.2, "centre_eV": -3.6, "lower_mark_eV": -5.3, "upper_mark_eV": -1.9}, "S 3p": {"electrons_per_atom": 4.5, "centre_eV": -3.42, "lower_mark_eV": -5.7, "upper_mark_eV": -1.0}}, "states_at_the_fermi_level_per_eV_per_atom": 0.097, "mean_states_per_eV_per_atom_in_ranges_from_the_fermi_level": {"−1.5 to 0 eV": 0.44, "−0.3 to 0 eV": 0.16, "0 to 0.3 eV": 0.16, "0 to 1.5 eV": 0.64}, "shares_at_the_fermi_level_percent": {"S 3p": 73, "Ni 3d": 19, "Mn 3d": 4, "the rest": 4}, "states_at_the_fermi_level_per_eV_per_atom_of_its_element": {"Ni 3d": 0.11, "Mn 3d": 0.025, "S 3p": 0.11}}, "structure": {"cell": {"a": 6.705, "b": 6.755, "c": 9.471}, "sites": [["Ni", "4a", 0, 0, 0], ["Mn", "4c", 0.25, 0.25, 0.25], ["S", "8h", 0, 0.0106, 0.2408], ["S", "8i", 0.2257, 0.25, 0.0051]], "relaxed_in": "r²SCAN", "starting_structure": "a calculated one from the Alexandria database"}, "ground_state": {"method": "r²SCAN", "program": "our DFT code", "energy_above_hull_meV_per_atom": 80, "magnetic_order": "antiferromagnetic"}, "notes_on_the_results": {"notes": ["Within 1.5 eV of the Fermi level the density of states, per eV and atom and averaged over about 0.1 eV, is highest (1.06) at +1.20 eV. Within 1.5 eV of the Fermi level it is lowest (0.086) at +0.05 eV.", "The remaining notes are on the crystal's structure and ground state.", "The ground state's bands, in r²SCAN, touch or overlap only slightly, and that functional can close a real gap."]}, "run_times": {"this_property": ["Our DFT code, r²SCAN single point with density of states (24 atoms, 144 k-points, 700-point k-mesh for the density of states, spin-polarised): 80 s on 16 vCPUs (AMD EPYC)."]}}